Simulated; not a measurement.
{"formula": "LaAg3P2S8", "space_group": "C2/c", "property": "point defect", "of": {"defect": "Nd on La's site"}, "method": {"name": "HSE06 supercell at one k-point, with the atoms held where r²SCAN left them after a search in PBEsol, and corrected for its size, with the 4f electrons of Nd held in the core, as many as Nd³⁺ has", "program": "VASP 6.6.1, with our DFT code for the band gap and the permittivities, and pydefect 0.10.1 for the correction", "known_error": "This sort of defect wasn't checked systematically, but donors' levels deeper than 0.1 eV were 0.3 eV from measured ones on average, and anion vacancies' 0.5 eV; any level at which the 4f shell of Nd gains or loses an electron is missing, and so is any charge that needs one."}, "notes": ["Charges from +2 to −2 were calculated, in a supercell of 56 atoms whose images lie 9.5 Å apart. There, at one mean-value k-point, away from Γ, VASP relaxed 15 defect structures with PBEsol, and then, with r²SCAN, the best at each charge that the defect held. A relaxation stops, often at its first step in the second functional, once it is predicted to gain under 4 meV more in the first or 8 meV in the second, and that gain is counted. One that runs out of steps may have up to 50 meV left. The size correction (after Kumagai and Oba) uses a static permittivity of 7.1 to 12.4 by axis.", "VASP then ran HSE06 on one of the defect's structures and on the perfect cell, with the atoms held. Those are the states that were stable in r²SCAN or might become so, and the hybrid hasn't tested any other charge. The valence-band top is the perfect cell's highest level, moved by r²SCAN's step from its k-point to the true top, and the gap of 3.0 eV is HSE06's by our DFT code.", "An electron that might trap itself beside it wasn't sought. Only the nearest neighbours are listed, so longer bonds may be left out.", "The remaining notes are on the crystal's structure and ground state.", "r²SCAN puts Cu's and Ag's filled d levels too high, so such a compound's gap is typically 0.6 to 1.1 eV too narrow, and can close."], "caution": "Some of these results are doubtful; see the notes after them.", "values": {"host_band_gap_eV": 3.04, "stable_charges": [0], "transition_levels": []}, "structure": {"cell": {"a": 16.995, "b": 9.477, "c": 9.63, "beta": 123.26}, "sites": [["Ag", "4e", 0, 0.0688, 0.25], ["Ag", "8f", 0.1488, 0.1105, 0.7663], ["La", "4e", 0, 0.4631, 0.25], ["P", "8f", 0.1003, 0.2504, 0.0679], ["S", "8f", 0.0402, 0.3131, 0.5756], ["S", "8f", 0.1256, 0.0516, 0.0173], ["S", "8f", 0.1391, 0.2494, 0.3094], ["S", "8f", 0.172, 0.3988, 0.0269]], "relaxed_in": "r²SCAN", "starting_structure": "a guess, made by putting other elements into another crystal's structure, and relaxing or resizing it with learned potentials"}, "ground_state": {"method": "r²SCAN", "program": "our DFT code", "energy_above_hull_meV_per_atom": 12, "magnetic_order": "none"}, "notes_on_the_results": {"notes": ["The defect is neutral at every Fermi level, with no level found in the gap. No positive state was found to be stable in the gap. No negative state was found to be stable in the gap.", "Counting from the valence-band top, the study from r²SCAN's energies, in the same gap, has no level in the gap.", "At a charge of 0, it has 8 S at 2.88 to 3.15 Å, where La had 8 S at 2.92 to 3.16 Å.", "The 4f electrons of Nd are held in the core, so any band edge, level or trapping that they would bring is left out. Much of the conduction-band bottom lies on La, whose 4f levels r²SCAN misplaces, so the defect's levels are less sure than usual.", "HSE06 often makes so wide a gap too narrow, by a few tenths of an eV or, in the widest, by over 2 eV, so levels may lie further from one edge or both than is given, and one just inside the true gap may be missed."]}, "run_times": {"this_property": ["Our DFT code, r²SCAN single point (28 atoms, 16 k-points): 10 s on 4 vCPUs (AMD EPYC).", "Our DFT code, HSE06 single point with band energies (28 atoms, 16 k-points, bands at 4 k-points): 3.6 min on 32 vCPUs (Intel Xeon).", "Our DFT code, r²SCAN single point with band energies (28 atoms, 3×3×3 k-mesh, bands at 4 k-points): 15 s on 16 vCPUs (Intel Xeon).", "Our DFT code, r²SCAN DFPT Γ-point phonons, permittivity and Born charges with their ground state (28 atoms, 3×3×3 k-mesh, further k-points of its own for the field's response): 4.0 min on 16 vCPUs (Intel Xeon).", "pydefect, finite-size charge corrections, 13 runs: 2 to 3 s each on 4 vCPUs, summing to 35 s.", "Its runs, timed or not, include those on the perfect crystal, and the semilocal search for the defect's structures."]}}